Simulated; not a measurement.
{"formula": "MgAl", "space_group": "Pmma", "property": "electric field gradients and quadrupole couplings", "method": {"name": "r²SCAN", "program": "dft", "known_error": "In our tests on 74 crystals, 83 quadrupole couplings of various elements lay typically 10% from the measured ones, and within 25% four times in five, though small ones can be far off."}, "notes": ["The gradients are for atoms at rest. Vzz is the tensor's principal value of largest size. A coupling is the size of eQVzz/h, for the isotope's tabulated quadrupole moment Q (Stone, IAEA, INDC(NDS)-0833, 2021)."], "caution": "Some of these results are doubtful; see the notes after them.", "values": {"sites": {"Mg": {"Vzz_1e21_V_per_m2": 0.21, "asymmetry": 0.47, "isotope": "25Mg", "quadrupole_coupling_size_MHz": 0.998, "highest_NQR_line_MHz": 0.288}, "Al": {"Vzz_1e21_V_per_m2": -0.33, "asymmetry": 0.62, "Vzz_axis": "along c", "isotope": "27Al", "quadrupole_coupling_size_MHz": 1.16, "highest_NQR_line_MHz": 0.325}}}, "structure": {"cell": {"a": 4.885, "b": 2.975, "c": 5.178}, "sites": [["Mg", "2e", 0.25, 0, 0.1689], ["Al", "2f", 0.25, 0.5, 0.6577]], "relaxed_in": "r²SCAN", "starting_structure": "a calculated one from the Open Quantum Materials Database"}, "ground_state": {"method": "r²SCAN", "program": "dft", "energy_above_hull_meV_per_atom": 36, "magnetic_order": "none"}, "notes_on_the_results": {"notes": ["By Löwdin's projections, Al's p orbital along the axis of Vzz holds 1.05 electrons, and the two across it 0.89 each on average. These counts move charge from anions to cations, so they compare only between sites with like neighbours, and to about 0.03 electron. In our tests an imbalance of under 0.2 electron followed the gradient poorly.", "At Mg, a coarser mesh of k-points may change the gradient by up to a quarter, or by 0.04 × 10²¹ V/m² where it is small.", "The remaining notes are on the crystal's structure and ground state.", "Another structure of this formula, one from the Materials Project in space group P4/mmm, lies 12 meV per atom below the crystal."]}, "run_times": {"this_property": ["r²SCAN single point with electric field gradients, 2 runs (4 atoms): 4 s (5,016 k-points) and 13 s (12,960 k-points) on 16 vCPUs (Intel Xeon).", "r²SCAN single point (4 atoms, 2,904 k-points): 20 s on 4 vCPUs (Intel Xeon).", "Together these used 5.9 vCPU-minutes."]}}